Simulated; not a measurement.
{"formula": "Fe3TiSn2(PO4)6", "space_group": "R3", "property": "refractive index and optical absorption", "method": {"name": "r²SCAN+U by independent particles, moved to HSE06's gap, without excitons, local fields, phonons or spin–orbit coupling", "program": "dft", "known_error": "We have no test on magnets, and in our tests on 54 other crystals with direct gaps over 1.2 eV, it missed the refractive index measured below the gap by 3% on average."}, "notes": ["The onsets share the error of HSE06's gap. In our tests on 44 magnetic insulators of 3d metals, HSE06 missed the measured gap, mostly an edge of absorption, by 0.7 eV on average, and was usually too wide.", "The remaining notes are on the crystal's structure and ground state.", "In our tests on oxides, the gap in r²SCAN with a U missed measured ones by 0.5 eV on average, and was about as often too wide as too narrow.", "r²SCAN+U can choose the wrong magnetic order, or give one to a crystal that really has none."], "caution": "Some of these results are doubtful; see the notes after them.", "values": {"refractive_index_at_long_wavelengths": 1.94, "electronic_permittivity": 3.75, "refractive_index_at_589_nm": 2.01, "refractive_index_at_589_nm_by_polarisation": {"across c": 1.99, "along c": 2.06}, "birefringence_at_long_wavelengths": 0.105, "birefringence_at_589_nm": 0.062, "abbe_number": null, "onset_of_direct_absorption_at_1_per_μm_eV": 1.31, "onset_above_band_gap_eV": 0.0, "onset_of_direct_absorption_at_10_per_μm_eV": 3.19, "direct_absorption_at_589_nm_per_μm": 0, "efficiency_of_an_ideal_solar_cell_0.5_μm_thick_by_direct_absorption_percent": 12.0}, "structure": {"cell": {"a": 8.529, "c": 22.103}, "sites": [["Fe", "3a", 0, 0, 0], ["Fe", "3a", 0, 0, 0.197], ["Fe", "3a", 0, 0, 0.4968], ["Ti", "3a", 0, 0, 0.7015], ["Sn", "3a", 0, 0, 0.3489], ["Sn", "3a", 0, 0, 0.8607], ["P", "9b", 0.0449, 0.3756, 0.2642], ["P", "9b", 0.04, 0.662, 0.7617], ["O", "9b", -0.0006, 0.1989, 0.5385], ["O", "9b", 0.0524, 0.8351, 0.0404], ["O", "9b", 0.045, 0.8433, 0.7535], ["O", "9b", 0.0052, 0.1769, 0.2659], ["O", "9b", 0.1371, 0.6733, 0.8208], ["O", "9b", 0.1613, 0.4672, 0.3195], ["O", "9b", 0.1789, 0.4699, 0.6013], ["O", "9b", 0.1561, 0.6597, 0.0965]], "relaxed_in": "r²SCAN+U (U = 2.5 eV on Fe and 1.4 eV on Ti)", "starting_structure": "a calculated one from the Materials Project"}, "ground_state": {"method": "r²SCAN+U", "program": "dft", "energy_above_hull_meV_per_atom": 79, "magnetic_order": "antiferromagnetic"}, "notes_on_the_results": {"notes": ["Every transition is moved up by 0.71 eV, which makes the least direct gap 1.31 eV, as in HSE06. That is also its band gap.", "The transition across r²SCAN+U's least direct gap is weak: its Kane energy 2|p|²/m is 0.06 eV, as a mean over polarisations (0.00 across c and 0.19 along c). No transition at that point up to 3.0 eV higher has a mean Kane energy of 1 eV.", "The polarisations' onsets lie close together: their spread, from where one reaches 1 per μm to where all do, is 0.03 eV.", "Up to 8 eV, the mean ε₂, smoothed by 0.1 eV, has 5 peaks, of which the lowest in energy and the most prominent are 1.1 at 3.2 eV, 2.3 at 3.9 eV, 3.3 at 5.2 eV and 3.2 at 5.7 eV.", "The mean index rises by 0.1307 from 656 to 486 nm, for an Abbe number of 7.8, which doesn't count, since the crystal absorbs at or near those wavelengths.", "Sunlight (AM1.5G) offers 35.6 mA/cm² above the band gap of 1.31 eV, of which a film 500 nm thick on a mirror, with no reflection at its front, absorbs 13.1. With only the radiative loss of a perfect absorber with that gap, a film's efficiency would be 12.0%. That is as uncertain as the absorption near the edge.", "The shift exceeds the gap that it corrects, so the strength of the absorption near the edge is uncertain. Where that absorption is strong, the index is uncertain too, even at long wavelengths. In a magnet one shift for all transitions is crude, and those within an ion's own shell, which colour many such crystals, are missing."]}, "run_times": {"this_property": ["HSE06 single point with band energies (72 atoms, 4 k-points, bands at 2 k-points, spin-polarised): 77 s on 32 vCPUs (AMD EPYC).", "r²SCAN+U single point with independent-particle optics (72 atoms, 49 k-points, 505 bands, k·p interpolation between the k-points, spin-polarised): 6.2 min on 16 vCPUs (AMD EPYC).", "r²SCAN+U single point with independent-particle optics (72 atoms, 49 k-points, 1 k-point for the optics, 130 empty bands, spin-polarised): 2.3 min on 16 vCPUs (AMD EPYC).", "Together these used 3.0 vCPU-hours."]}}